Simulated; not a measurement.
{"formula": "Mo3IrB3", "space_group": "Cmcm", "property": "electric field gradients and quadrupole couplings", "method": {"name": "r²SCAN", "program": "dft", "known_error": "These runs use's own PAW data, which differ from the ground state's."}, "notes": ["The gradients are for atoms at rest. Vzz is the tensor's principal value of largest size. A coupling is the size of eQVzz/h, for the isotope's tabulated quadrupole moment Q (Stone, IAEA, INDC(NDS)-0833, 2021). A site's number counts its element's sites in the structure's order.", "Spin–orbit coupling is left out, which can move the gradients at and beside Ir. In our tests it moved some heavy elements' by next to nothing, and Bi's in Bi₂Se₃ by over half."], "values": {"sites": {"Mo1": {"Vzz_1e21_V_per_m2": -3.01, "asymmetry": 0.31, "isotope": "95Mo", "quadrupole_coupling_size_MHz": 1.6, "highest_NQR_line_MHz": 0.472}, "Mo2": {"Vzz_1e21_V_per_m2": 3.47, "asymmetry": 0.17, "isotope": "95Mo", "quadrupole_coupling_size_MHz": 1.85, "highest_NQR_line_MHz": 0.551}, "Ir": {"Vzz_1e21_V_per_m2": -4.65, "asymmetry": 0.55, "Vzz_axis": "at 47° to its shortest bond (to B)", "isotope": "191Ir", "quadrupole_coupling_size_MHz": 91.8, "highest_NQR_line_MHz": 48.2}, "B1": {"Vzz_1e21_V_per_m2": 0.3, "asymmetry": 0.31, "isotope": "11B", "quadrupole_coupling_size_MHz": 0.293, "highest_NQR_line_MHz": 0.149}, "B2": {"Vzz_1e21_V_per_m2": -0.46, "asymmetry": 0.54, "isotope": "11B", "quadrupole_coupling_size_MHz": 0.448, "highest_NQR_line_MHz": 0.234}}}, "structure": {"cell": {"a": 3.198, "b": 8.662, "c": 11.14}, "sites": [["Mo", "4c", 0, 0.0005, 0.25], ["Mo", "8f", 0, 0.2842, 0.6151], ["Ir", "4a", 0, 0, 0], ["B", "4c", 0, 0.2941, 0.25], ["B", "8f", 0, 0.4084, 0.1118]], "relaxed_in": "r²SCAN", "starting_structure": "a guess, made by putting other elements into another crystal's structure, and relaxing or resizing it with learned potentials"}, "ground_state": {"method": "r²SCAN", "program": "dft", "energy_above_hull_meV_per_atom": 49, "magnetic_order": "none"}, "notes_on_the_results": {"notes": ["By Löwdin's projections in the DFT code, Ir's d orbitals hold 7.79 electrons, and dxy + dx²−y² − (dxz + dyz)/2 − dz² is +0.20, with z along the axis of Vzz. These counts move charge from anions to cations, so they compare only between sites with like neighbours, and to about 0.03 electron. A positive imbalance makes Vzz more positive, but uneven p orbitals, which aren't counted, often outweigh it.", "The gradient at Ir is less sure than the known error says.", "At Mo1, Mo2, B1 and B2, a coarser mesh of k-points may change the gradient by up to a quarter, or by 0.04 × 10²¹ V/m² where it is small."]}, "run_times": {"this_property": ["r²SCAN single point with electric field gradients (14 atoms, 1,200 k-points): 52 s on 4 vCPUs (Intel Xeon).", "r²SCAN single point with electric field gradients on a coarser k-mesh as a check (14 atoms, 576 k-points): 25 s on 4 vCPUs (Intel Xeon).", "r²SCAN single point (14 atoms, 576 k-points): 11 s on 16 vCPUs (AMD EPYC).", "Together these used 8.1 vCPU-minutes."]}}